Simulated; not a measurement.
{"formula": "TiVIr2", "space_group": "P4/mmm", "property": "plasma frequency and Fermi velocity", "method": {"name": "r²SCAN", "program": "The DFT code and BoltzTraP2 26.3.1", "known_error": "In our tests on 28 metals, its plasma frequencies missed the measured ones by 13% in the median and were mostly too high, most of all in the magnets Fe and FeSn, at 1.7 and 2.6 times the measured."}, "notes": ["BoltzTraP2 interpolated the bands from 778 irreducible k-points. The sums over the Fermi surface are at 300 K, without spin–orbit coupling, averaged over magnetic domains. The plasma frequency is Drude's, unscreened. All electrons are taken to have one mean free path λ, which isn't calculated. Correlations that make electrons heavier are left out.", "These are the figures of the magnetic order that is given, and can change much with that order.", "The remaining notes are on the crystal's structure and ground state.", "r²SCAN can give a metal moments that are too large, or that the real one lacks, and can choose the wrong order."], "values": {"plasma_frequency_eV": 4.8, "rms_fermi_velocity_1e5_m_per_s": 4.28, "resistivity_times_mean_free_path_1e-16_ohm_m2": 10.4, "lowest_plasma_frequency_eV": 4.6, "highest_plasma_frequency_eV": 5.19, "resistivity_times_mean_free_path_along_best_axis_1e-16_ohm_m2": 9.27, "resistivity_times_mean_free_path_along_worst_axis_1e-16_ohm_m2": 11.1}, "structure": {"cell": {"a": 4.022, "c": 3.556}, "sites": [["Ti", "1a", 0, 0, 0], ["V", "1c", 0.5, 0.5, 0], ["Ir", "2e", 0, 0.5, 0.5]], "relaxed_in": "r²SCAN", "starting_structure": "a calculated one from the Alexandria database"}, "ground_state": {"method": "r²SCAN", "program": "dft", "energy_above_hull_meV_per_atom": 51, "magnetic_order": "antiferromagnetic"}, "notes_on_the_results": {"notes": ["The plasma frequency is 4.60 eV in the ab plane and 5.19 along c, with a root mean square of 4.80. On their own k-mesh, these sums have 0.69 states per eV and atom at the Fermi level.", "The resistivity times λ is 11.1 × 10⁻¹⁶ Ω m² in the ab plane and 9.27 along c, with a harmonic mean of 10.4."]}, "run_times": {"this_property": ["r²SCAN single point with band energies, 6 runs (8 atoms, 792 k-points, spin-polarised): from 19 s (bands at 124 k-points) to 93 s (bands at 320 k-points) on 16 vCPUs (Intel Xeon), summing to 3.7 min.", "BoltzTraP2, band interpolation and Boltzmann transport, 3 runs (8 atoms, 16 bands): from 8 s (124 irreducible k-points) to 12 s (778 irreducible k-points) on 4 vCPUs (AMD EPYC), summing to 30 s.", "Together these used 61 vCPU-minutes."]}}